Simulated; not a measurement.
{"formula": "Na2CoFeF8", "space_group": "Cmmm", "property": "electric field gradients and quadrupole couplings", "method": {"name": "r²SCAN+U (U = 2.3 eV on Co and 2.5 eV on Fe)", "program": "dft", "known_error": "In our tests on 74 crystals, none a known magnet or with a U, 83 quadrupole couplings lay typically 10% from the measured ones, but small ones can be far off, and in four salts with nearly degenerate d orbitals Fe's Mössbauer splittings were mostly 1.6 to 3 times too large."}, "notes": ["The gradients are for atoms at rest. Vzz is the tensor's principal value of largest size. A coupling is the size of eQVzz/h, for the isotope's tabulated quadrupole moment Q (Stone, IAEA, INDC(NDS)-0833, 2021). A site's number counts its element's sites in the structure's order.", "The gradients are those of the magnetic state, whose order, uneven filling of the orbitals or slight distortion can give a site a gradient or an asymmetry that the structure's symmetry forbids. Where it makes a site's atoms differ, the largest is given. An NQR line leaves out the hyperfine field of that order, which would split it.", "The remaining notes are on the crystal's structure and ground state.", "In our tests on five chlorides and bromides, the gap in r²SCAN with a U was up to 1.5 eV too narrow. We have tested no fluoride, whose gap may be several eV too narrow.", "r²SCAN+U can choose the wrong magnetic order, or give one to a crystal that really has none."], "caution": "Some of these results are doubtful; see the notes after them.", "values": {"sites": {"Na": {"Vzz_1e21_V_per_m2": -0.6, "asymmetry": 0.21, "Vzz_axis": "along a", "isotope": "23Na", "quadrupole_coupling_size_MHz": 1.51, "highest_NQR_line_MHz": 0.762}, "Co": {"Vzz_1e21_V_per_m2": 12.2, "asymmetry": 0.18, "isotope": "59Co", "quadrupole_coupling_size_MHz": 124, "highest_NQR_line_MHz": 26.5}, "Fe": {"Vzz_1e21_V_per_m2": -8.87, "asymmetry": 0.77}, "F1": {"Vzz_1e21_V_per_m2": 8.58, "asymmetry": 0.02}, "F2": {"Vzz_1e21_V_per_m2": 7.17, "asymmetry": 0.0}, "F3": {"Vzz_1e21_V_per_m2": -7.71, "asymmetry": 0.91}}}, "structure": {"cell": {"a": 6.854, "b": 7.104, "c": 6.257}, "sites": [["Na", "4k", 0, 0, 0.2504], ["Co", "2b", 0.5, 0, 0], ["Fe", "2c", 0.5, 0, 0.5], ["F", "4g", 0.2354, 0, 0], ["F", "4h", 0.227, 0, 0.5], ["F", "8n", 0, 0.3234, 0.25]], "relaxed_in": "r²SCAN+U (U = 2.3 eV on Co and 2.5 eV on Fe)", "starting_structure": "a calculated one from the Alexandria database"}, "ground_state": {"method": "r²SCAN+U", "program": "dft", "energy_above_hull_meV_per_atom": 24, "magnetic_order": "ferrimagnetic", "kind_of_order_is_decided_in_this_method": false}, "notes_on_the_results": {"notes": ["Where the asymmetry is near 1, Vzz's sign and axis say little.", "The remaining notes are on the crystal's structure and ground state.", "The magnetic order is undecided, since the lowest states are too close to rank with confidence.", "The gap depends on the order: in r²SCAN+U and on the same k-points, another state, with opposed spins and no net moment, has a gap that is 0.09 eV wider.", "The electrons with a U may settle in several states, and this is the lowest that a search found in this cell."]}, "run_times": {"this_property": ["r²SCAN+U single point with electric field gradients (12 atoms, 256 k-points, spin-polarised): 62 s on 4 vCPUs (Intel Xeon)."]}}